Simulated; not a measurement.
{"formula": "Sc4C2F", "space_group": "R-3m", "property": "magnetic ground state among collinear orders", "method": {"name": "r²SCAN", "program": "dft", "known_error": "On metals with no moment on V to Ni or in an f shell in our tests, it told rightly whether a magnet has a net moment or is an antiferromagnet in 4 of 7, gave moments to 7 of 18 that have no magnetic order, and made weak magnets' moments several times too large. Its competing phases and elements may have used any of our builds. Put on one zero, their energies agreed within 0.13 meV per atom in nine of ten, but about one magnetic run in fifty ended in another state."}, "notes": ["The moments are spins alone, and a site's is that within a sphere whose radius is about 0.4 of its atom's shortest bond.", "A label such as Sc1 counts that element's sites, in the structure's order."], "caution": "Some of these results are doubtful; see the notes after them.", "structure": {"cell": {"a": 3.322, "c": 33.041}, "sites": [["Sc", "6c", 0, 0, 0.1213], ["Sc", "6c", 0, 0, 0.2852], ["C", "6c", 0, 0, 0.4146], ["F", "3a", 0, 0, 0]], "relaxed_in": "r²SCAN", "starting_structure": "a calculated one from the Alexandria database"}, "values": {"magnetic_order": "antiferromagnetic", "kind_of_order_is_decided_in_this_method": true, "net_moment_μB_per_formula_unit": 0.0, "site_moments_μB": {"Sc1": [0.14, -0.14], "Sc2": [0.04, -0.04]}, "list_of_orders": [{"order": "the ground state's order (spins opposed in all of the Sc1–Sc1 pairs at 3.53 Å and none at 8.04 Å)", "energy_meV_per_magnetic_atom": -17.2}, {"order": "spins opposed in all of the Sc1–Sc1 pairs at 3.53 Å and all at 8.04 Å", "energy_meV_per_magnetic_atom": -16.8}, {"order": "parallel spins", "energy_meV_per_magnetic_atom": 0}, {"order": "no moments", "energy_meV_per_magnetic_atom": 39}]}, "ground_state": {"method": "r²SCAN", "program": "dft", "energy_above_hull_meV_per_atom": 30}, "notes_on_the_results": {"notes": ["By their coarse meshes of k-points, the list's energies can be several meV off.", "Spins are parallel out to 3.32 Å, and opposed in all of the Sc1–Sc1 pairs at 3.56 Å and in all at 4.87 Å. The spins form (001) layers 3.0 to 8.0 Å apart, two up and two down. Only some starts reach its moments, and DFT often gives such a metal moments that the real one lacks, so this one's may not be real.", "This is the lowest state found from nine collinear starts. The list's distances and energies, per magnetic atom, are from rougher runs with fewer k-points, on the structure relaxed from parallel spins. With the two compared states relaxed and with the full k-points, this state lies 18.1 meV per magnetic atom below parallel spins. The atoms that count as magnetic here are half of the Sc."]}}